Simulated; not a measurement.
{"formula": "Rb2CdBr4", "space_group": "P2_1/m", "property": "refractive index and optical absorption", "method": {"name": "r²SCAN+rVV10 by independent particles, moved to HSE06's gap, without excitons, local fields, phonons or spin–orbit coupling", "program": "dft", "known_error": "In our tests on 54 crystals with direct gaps over 1.2 eV, it missed the refractive index measured below the gap by 3% on average, while Abbe numbers were about a quarter too high, and absorption near the edge was often only half the measured."}, "notes": ["The onsets rest on HSE06's gap, which is too narrow in such halides, and leave out excitons, which lower a real edge and so take back part of that error. In our tests on five, that gap lay from 1.5 eV under the measured edge of absorption to 0.3 above it.", "The remaining notes are on the crystal's structure and ground state.", "The gap of a halide in r²SCAN+rVV10 is typically 25 to 35% too narrow, by our tests."], "caution": "Some of these results are doubtful; see the notes after them.", "structure": {"cell": {"a": 7.568, "b": 7.536, "c": 9.487, "beta": 109.01}, "sites": [["Rb", "2e", 0.2139, 0.25, 0.052], ["Rb", "2e", 0.2678, 0.25, 0.5697], ["Cd", "2e", 0.7766, 0.25, 0.2036], ["Br", "2e", 0.5781, 0.25, 0.3791], ["Br", "2e", 0.5926, 0.25, 0.9197], ["Br", "4f", -0.0144, 0.0115, 0.7341]], "relaxed_in": "r²SCAN+rVV10", "starting_structure": "a calculated one from the Open Quantum Materials Database"}, "values": {"refractive_index_at_long_wavelengths": 1.72, "electronic_permittivity": 2.95, "refractive_index_at_589_nm": 1.75, "refractive_index_at_589_nm_by_polarisation": {"along b": 1.74, "perpendicular to the bc plane": 1.75, "along c": 1.76}, "birefringence_at_long_wavelengths": 0.021, "birefringence_at_589_nm": 0.022, "abbe_number": 30, "onset_of_direct_absorption_at_1_per_μm_eV": 4.44, "onset_above_band_gap_eV": 0.07, "onset_of_direct_absorption_at_10_per_μm_eV": 5.15, "direct_absorption_at_589_nm_per_μm": 0, "efficiency_of_an_ideal_solar_cell_0.5_μm_thick_by_direct_absorption_percent": 0.0}, "ground_state": {"method": "r²SCAN+rVV10", "program": "dft", "energy_above_hull_meV_per_atom": 37, "magnetic_order": "none"}, "notes_on_the_results": {"notes": ["Every transition is moved up by 0.68 eV, which makes the least direct gap 4.36 eV, as in HSE06. That is also its band gap.", "The transition across r²SCAN+rVV10's least direct gap, at Γ, is allowed: its Kane energy 2|p|²/m is 1.81 eV, as a mean over polarisations.", "Some polarisation reaches 1 per μm at 4.37 eV, and at 4.83 eV all of them do, a spread of 0.46 eV. The first polarisation lies along b and the last at 24° from c, 90° apart.", "Up to 11 eV, the mean ε₂, smoothed by 0.1 eV, has peaks of 2.0 at 6.0 eV, 3.9 at 7.7 eV and 4.0 at 8.9 eV.", "Spin–orbit coupling, which is left out, narrows the band gap by 0.07 eV, and may move the onsets by as much.", "The remaining notes are on the crystal's structure and ground state.", "Another structure of this formula, one built by analogy with a form of Rb₂CdCl₄, in space group I4/mmm, lies 6 meV per atom below the crystal."]}, "run_times": {"this_property": ["HSE06 single point with band energies (14 atoms, 12 k-points, bands at 5 k-points): 16 s on 16 vCPUs (Intel Xeon).", "r²SCAN+rVV10 single point with independent-particle optics (14 atoms, 36 k-points, 18-point k-mesh for the optics, 153 bands, k·p interpolation between the k-points): 78 s on 4 vCPUs (Intel Xeon).", "r²SCAN+rVV10 single point with independent-particle optics (14 atoms, 36 k-points, 1 k-point for the optics, 41 empty bands): 45 s on 4 vCPUs (Intel Xeon).", "Together these used 12 vCPU-minutes."]}}